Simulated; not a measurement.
{"formula": "TmNi2B2C", "space_group": "I4/mmm", "property": "sound speeds, the Debye temperature, and rough estimates of the thermal conductivity", "method": {"name": "Christoffel's equation for sound, starting from the crystal as relaxed in r²SCAN+D3", "program": "dft", "run_in": "r²SCAN+D3", "by_quantity": ["Debye temperature, longitudinal speed of sound, transverse speed of sound: r²SCAN+D3, from the elastic constants"], "in_general": "The elastic constants, from strained cells in the ground state's own method, give the speeds and the Debye temperature. Cahill's model gives the conductivity of a glass, and Slack's formula a rough one for the crystal, with no scattering calculated and the anharmonicity guessed from Poisson's ratio. In our test on 51 measured crystals, with r²SCAN's elastic constants, Slack's was typically off by a factor of 2.6, either way. The ground state's own program gives the stresses. Our own scripts fit the elastic constants to them, and apply the published formulas.", "caveats": ["Our PAW files hold the 4f electrons of Tm in the core, as those of a trivalent ion, so its 4f moments and levels are left out unless a method treats that shell by name."]}, "values": {"longitudinal_sound_speed_of_a_polycrystal_in_km/s": 6.14, "shear_sound_speed_of_a_polycrystal_in_km/s": 3.16, "Debye_mean_of_the_sound_speeds_in_km/s": 3.49, "highest_sound_speed_in_any_direction_in_km/s": 6.87, "lowest_sound_speed_in_any_direction_in_km/s": 2.76, "acoustic_impedance_of_a_polycrystal_in_MRayl": 52.4, "Debye_temperature_from_the_elastic_constants_in_K": 477, "least_lattice_thermal_conductivity_at_300_K_by_Cahill's_model_in_W/(m_K)": 1.21, "lattice_thermal_conductivity_at_300_K_by_Slack's_formula_in_W/(m_K)": null}, "structure": {"cell": {"a": 3.45, "c": 10.451}, "sites": [["Tm", "2a", 0, 0, 0], ["Ni", "4d", 0, 0.5, 0.25], ["B", "4e", 0, 0, 0.358], ["C", "2b", 0, 0, 0.5]], "relaxed_in": "r²SCAN+D3", "starting_structure": "a calculated one from the Materials Project"}, "notes_on_the_results": {"notes": ["Sound, from the elastic constants by the DFT code's r²SCAN+D3: in a polycrystal 6.14 km/s lengthwise and 3.16 in shear, from a bulk modulus of 208 GPa, a shear modulus of 85.3 GPa and a density of 8.54 g/cm³. Its acoustic impedance is 52.4 MRayl.", "The three waves' speeds in km/s are 6.07, 4.32 and 2.76 along a; 6.10, 2.76 and 2.76 along c. Over all directions they range from 2.76 to 6.87.", "Debye temperature: 477 K, from a mean speed of 3.49 km/s, which is over the single crystal's directions and weights the slowest waves most.", "Cahill's model gives 1.21 W/(m K) at 300 K for the conductivity that its lattice would have as a glass, which is roughly the least that it could have.", "In r²SCAN+D3 it is a metal, whose electrons carry and scatter heat, so Slack's estimate is left out."]}, "run_times": {"this_calculation": ["r²SCAN+D3 relaxation in a fixed cell for the elastic constants, 4 runs (6 atoms, 20×20×20 k-mesh, 4 steps): 36 to 74 s each on 16 vCPUs (AMD EPYC), summing to 3.8 min."]}}